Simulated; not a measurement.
{"series": "Ions by the loss of X from PtX4, in the gas", "what_changes": "the ligand X", "about": "These values are gathered from the members' own records, and the series may have further members that aren't given here. A pair of members is compared in the methods that have both. The methods disagree on it if two put it in opposite orders, each by more than any stated margin, and it's otherwise too close to tell if one is within that margin. Signs are counted likewise. A percentage is null where the mean size is within the margin. Agreement between methods doesn't show that they're right.", "quantities": [{"quantity": "the threshold at 0 K of dissociative attachment, with the electron on what is lost, in eV", "methods_and_checks": ["A threshold is the least energy that an electron has to bring for the parts at rest, with no barrier or resonance calculated, and a negative one means that the step gives out energy. Single points in PySCF, in a triple-zeta basis with diffuse functions (quadruple zeta for CCSD(T)), on ωB97X-D3(BJ) structures, with a shared spin–orbit shift and, unless the value is vertical, zero-point energy. A member may never have been made. Each ion has the lowest form that any start reached. Other isomers weren't searched for, and may lie lower. Thresholds of attachment aren't checked against measurements."], "members": [{"member": "e⁻ + PtF4 → PtF3 + F⁻ (X = F)", "ωB97M-V": -0.47, "PBE0-D3(BJ)": -0.16, "r²SCAN-D4": 0.28, "B2GP-PLYP-D3(BJ)": -0.38, "CCSD(T)": -0.41}, {"member": "e⁻ + PtCl4 → PtCl3 + Cl⁻ (X = Cl)", "ωB97M-V": -1.97, "PBE0-D3(BJ)": -1.57, "r²SCAN-D4": -1.32, "B2GP-PLYP-D3(BJ)": -1.57, "CCSD(T)": -1.82}, {"member": "e⁻ + PtBr4 → PtBr3 + Br⁻ (X = Br)", "note": "The singlet of PtBr4 lies too close to its triplet to be sure of its spin.", "ωB97M-V": -2.01, "PBE0-D3(BJ)": -1.6, "r²SCAN-D4": -1.41, "B2GP-PLYP-D3(BJ)": -1.48, "CCSD(T)": -1.85}, {"member": "e⁻ + PtI4 → PtI3 + I⁻ (X = I)", "ωB97M-V": -1.98, "PBE0-D3(BJ)": -1.72, "r²SCAN-D4": -1.64, "B2GP-PLYP-D3(BJ)": -1.62, "CCSD(T)": -1.99}], "agreement": {"margin": 0.05, "all methods": {"on_each_member's_sign": {"agree": 3, "disagree": 1}, "on_each_pair's_order": {"agree": 3, "disagree": 1, "too_close_to_tell": 2}}, "PBE0-D3(BJ) against ωB97M-V": {"on_each_member's_sign": {"agree": 4, "disagree": 0}, "on_each_pair's_order": {"agree": 3, "disagree": 0, "too_close_to_tell": 3}, "mean_difference": 0.345, "mean_absolute_difference_as_percent_of_the_mean_size": 21.5, "mean_absolute_difference_in_changes_between_members_as_percent_of_their_mean_size": 11.7}, "r²SCAN-D4 against ωB97M-V": {"on_each_member's_sign": {"agree": 3, "disagree": 1}, "on_each_pair's_order": {"agree": 3, "disagree": 0, "too_close_to_tell": 3}, "mean_difference": 0.585, "mean_absolute_difference_as_percent_of_the_mean_size": 36.4, "mean_absolute_difference_in_changes_between_members_as_percent_of_their_mean_size": 27.6}, "B2GP-PLYP-D3(BJ) against ωB97M-V": {"on_each_member's_sign": {"agree": 4, "disagree": 0}, "on_each_pair's_order": {"agree": 3, "disagree": 0, "too_close_to_tell": 3}, "mean_difference": 0.345, "mean_absolute_difference_as_percent_of_the_mean_size": 21.5, "mean_absolute_difference_in_changes_between_members_as_percent_of_their_mean_size": 29.4}, "CCSD(T) against ωB97M-V": {"on_each_member's_sign": {"agree": 4, "disagree": 0}, "on_each_pair's_order": {"agree": 3, "disagree": 0, "too_close_to_tell": 3}, "mean_difference": 0.09, "mean_absolute_difference_as_percent_of_the_mean_size": 5.9, "mean_absolute_difference_in_changes_between_members_as_percent_of_their_mean_size": 13.0}}}, {"quantity": "the threshold at 0 K of dissociative ionisation, in eV", "methods_and_checks": ["A threshold is the least energy that an electron has to bring for the parts at rest, with no barrier or resonance calculated, and a negative one means that the step gives out energy. Single points in PySCF, in a triple-zeta basis with diffuse functions (quadruple zeta for CCSD(T)), on ωB97X-D3(BJ) structures, with a shared spin–orbit shift and, unless the value is vertical, zero-point energy. A member may never have been made. Each ion has the lowest form that any start reached. Other isomers weren't searched for, and may lie lower. The check that follows covers only the members that are marked as within it. On 16 measured thresholds of dissociative ionisation (of halomethanes, three hydrides and three carbonyls), ωB97M-V is off by a mean of 0.25 eV (2.1%), which passes the limit of 3% that was set beforehand, as do its trends."], "members": [{"member": "e⁻ + PtF4 → PtF3⁺ + F + 2 e⁻ (X = F)", "note": "The methods disagree on the spin of PtF3⁺: the singlet is lower in B2GP-PLYP-D3(BJ), by up to 0.05 eV. The relaxed PtF3⁺ is taken as the triplet in every method.", "ωB97M-V": 14.63, "PBE0-D3(BJ)": 14.57, "r²SCAN-D4": 14.75, "B2GP-PLYP-D3(BJ)": 14.53, "CCSD(T)": 14.62}, {"member": "e⁻ + PtCl4 → PtCl3⁺ + Cl + 2 e⁻ (X = Cl)", "ωB97M-V": 11.71, "PBE0-D3(BJ)": 11.8, "r²SCAN-D4": 11.9, "B2GP-PLYP-D3(BJ)": 11.62, "CCSD(T)": 11.56}, {"member": "e⁻ + PtBr4 → PtBr3⁺ + Br + 2 e⁻ (X = Br)", "note": "The singlet of PtBr4 lies too close to its triplet to be sure of its spin.", "ωB97M-V": 11.02, "PBE0-D3(BJ)": 11.32, "r²SCAN-D4": 11.44, "B2GP-PLYP-D3(BJ)": 11.25, "CCSD(T)": 11.06}, {"member": "e⁻ + PtI4 → PtI3⁺ (rearranged) + I + 2 e⁻ (X = I)", "note": "PtI3⁺ has 1 new I–I contact at a bonding distance (2.88 Å). So this value isn't comparable with an intact ion's. The singlet of PtI3⁺ lies too close to its triplet to be sure of its spin.", "ωB97M-V": 9.62, "PBE0-D3(BJ)": 9.93, "r²SCAN-D4": 10.1, "B2GP-PLYP-D3(BJ)": 10.1, "CCSD(T)": 9.69}], "agreement": {"margin": 0.05, "all methods": {"on_each_member's_sign": {"agree": 4, "disagree": 0}, "on_each_pair's_order": {"agree": 6, "disagree": 0}}, "PBE0-D3(BJ) against ωB97M-V": {"on_each_member's_sign": {"agree": 4, "disagree": 0}, "on_each_pair's_order": {"agree": 6, "disagree": 0}, "mean_difference": 0.16, "mean_absolute_difference_as_percent_of_the_mean_size": 1.6, "mean_absolute_difference_in_changes_between_members_as_percent_of_their_mean_size": 8.4}, "r²SCAN-D4 against ωB97M-V": {"on_each_member's_sign": {"agree": 4, "disagree": 0}, "on_each_pair's_order": {"agree": 6, "disagree": 0}, "mean_difference": 0.302, "mean_absolute_difference_as_percent_of_the_mean_size": 2.6, "mean_absolute_difference_in_changes_between_members_as_percent_of_their_mean_size": 8.3}, "B2GP-PLYP-D3(BJ) against ωB97M-V": {"on_each_member's_sign": {"agree": 4, "disagree": 0}, "on_each_pair's_order": {"agree": 6, "disagree": 0}, "mean_difference": 0.13, "mean_absolute_difference_as_percent_of_the_mean_size": 1.9, "mean_absolute_difference_in_changes_between_members_as_percent_of_their_mean_size": 13.1}, "CCSD(T) against ωB97M-V": {"on_each_member's_sign": {"agree": 4, "disagree": 0}, "on_each_pair's_order": {"agree": 6, "disagree": 0}, "mean_difference": -0.0125, "mean_absolute_difference_as_percent_of_the_mean_size": 0.6, "mean_absolute_difference_in_changes_between_members_as_percent_of_their_mean_size": 4.5}}}, {"quantity": "the threshold at 0 K of dissociative attachment, with the electron on what remains, in eV", "methods_and_checks": ["A threshold is the least energy that an electron has to bring for the parts at rest, with no barrier or resonance calculated, and a negative one means that the step gives out energy. Single points in PySCF, in a triple-zeta basis with diffuse functions (quadruple zeta for CCSD(T)), on ωB97X-D3(BJ) structures, with a shared spin–orbit shift and, unless the value is vertical, zero-point energy. A member may never have been made. Each ion has the lowest form that any start reached. Other isomers weren't searched for, and may lie lower. Thresholds of attachment aren't checked against measurements."], "members": [{"member": "e⁻ + PtF4 → PtF3⁻ + F (X = F)", "ωB97M-V": -1.0, "PBE0-D3(BJ)": -0.61, "r²SCAN-D4": 0.11, "B2GP-PLYP-D3(BJ)": -0.9, "CCSD(T)": -0.99}, {"member": "e⁻ + PtCl4 → PtCl3⁻ + Cl (X = Cl)", "ωB97M-V": -2.66, "PBE0-D3(BJ)": -2.07, "r²SCAN-D4": -1.57, "B2GP-PLYP-D3(BJ)": -2.2, "CCSD(T)": -2.54}, {"member": "e⁻ + PtBr4 → PtBr3⁻ + Br (X = Br)", "note": "The singlet of PtBr4 lies too close to its triplet to be sure of its spin.", "ωB97M-V": -2.95, "PBE0-D3(BJ)": -2.23, "r²SCAN-D4": -1.78, "B2GP-PLYP-D3(BJ)": -2.23, "CCSD(T)": -2.71}, {"member": "e⁻ + PtI4 → PtI3⁻ + I (X = I)", "ωB97M-V": -3.18, "PBE0-D3(BJ)": -2.51, "r²SCAN-D4": -2.18, "B2GP-PLYP-D3(BJ)": -2.46, "CCSD(T)": -2.98}], "agreement": {"margin": 0.05, "all methods": {"on_each_member's_sign": {"agree": 3, "disagree": 1}, "on_each_pair's_order": {"agree": 5, "disagree": 0, "too_close_to_tell": 1}}, "PBE0-D3(BJ) against ωB97M-V": {"on_each_member's_sign": {"agree": 4, "disagree": 0}, "on_each_pair's_order": {"agree": 6, "disagree": 0}, "mean_difference": 0.593, "mean_absolute_difference_as_percent_of_the_mean_size": 24.2, "mean_absolute_difference_in_changes_between_members_as_percent_of_their_mean_size": 15.7}, "r²SCAN-D4 against ωB97M-V": {"on_each_member's_sign": {"agree": 3, "disagree": 1}, "on_each_pair's_order": {"agree": 6, "disagree": 0}, "mean_difference": 1.09, "mean_absolute_difference_as_percent_of_the_mean_size": 44.6, "mean_absolute_difference_in_changes_between_members_as_percent_of_their_mean_size": 7.8}, "B2GP-PLYP-D3(BJ) against ωB97M-V": {"on_each_member's_sign": {"agree": 4, "disagree": 0}, "on_each_pair's_order": {"agree": 5, "disagree": 0, "too_close_to_tell": 1}, "mean_difference": 0.5, "mean_absolute_difference_as_percent_of_the_mean_size": 20.4, "mean_absolute_difference_in_changes_between_members_as_percent_of_their_mean_size": 31.0}, "CCSD(T) against ωB97M-V": {"on_each_member's_sign": {"agree": 4, "disagree": 0}, "on_each_pair's_order": {"agree": 6, "disagree": 0}, "mean_difference": 0.143, "mean_absolute_difference_as_percent_of_the_mean_size": 5.8, "mean_absolute_difference_in_changes_between_members_as_percent_of_their_mean_size": 11.3}}}]}